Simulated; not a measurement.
{"subject": "A step of wet etching: the Si–Ge bond of Si(GeH₃)(OH)F–GeH₃, attacked in water by H₂O₂, as an oxidant, with 3 further water molecules", "context": "The cluster is a free molecule that stands for one site of SiGe, with no lattice to hold it. The etchant is met in peroxide baths. Clusters and etchants are crossed systematically, so this needn't be a workable etch, and one step's rate isn't a film's etch rate.", "cluster_smiles": "O[Si:1](F)([GeH3])[GeH3:2]", "etchant_smiles": "[OH:3][OH:4]", "numbered_atoms": "1 is the centre, 2 leaves it, and 3 or an atom like it attacks, and parts from 4. Protons on N, O, S and halogens are free to move, so the names are of the starting forms.", "total_charge": 0, "method": {"search": "A learned potential (OrbMol-v2), with a correction for the solvent that we fitted to DFT, searched at random for the complexes, intermediates and saddles, with protons passing directly or by way of the other molecules. It kept only paths on which the named etchant breaks the named bond, though a water may bind the centre too, and which leave the cluster's other bonds whole. So an attack by another of the molecules, on another bond or on a capping group may be faster. Most of that search ran on a quicker network that we taught to copy the potential, which then refined the lowest. All structures are closed shells, so no path by way of radicals, or of the solid's own electrons and holes, was searched.", "structures_and_vibrations": "B3LYP-D4 in PySCF, in a C-PCM continuum of water with SMD's radii (but at least 2 Å for metals), then converged the lowest candidates, followed each saddle downhill to both its ends by relaxations in short steps, and gave the vibrations, by differences of its forces. Its basis is def2-SVP on H to F, and def2-TZVP on heavier atoms without the main groups' f functions, with diffuse functions on N, chalcogens and halogens. Every structure, vibration and energy here is from DFT or beyond. ", "energies": "Final energies are single points by PySCF, in the def2-TZVPD basis with density fitting, in SMD's continuum of water at 25 °C, with SMD18's radii for Br and I and at least 2 Å for each metal. Elements past Kr have def2's scalar-relativistic core potentials, and there is no other relativity, no spin–orbit coupling and no counterpoise correction. The second continuum is C-PCM, with 1.2 times the van der Waals radii (1.32 Å for H, and at least 2.4 Å for metals) and no surface tensions. The values in a vacuum are on the same structures. There most ions with two or more negative charges don't bind their last electrons, which only the basis holds in. CCSD(T) is a composite estimate of its basis limit in a vacuum, with ωB97M-V's solvation energy added: Hartree–Fock in quadruple zeta, MP2's correlation extrapolated from triple and quadruple zeta (both by PySCF), and Psi4's DLPNO-CCSD(T) less its local MP2 in triple zeta, with its normal cut-offs, but for a tight one on pairs and looser ones on triples. The bases are jun-cc-pV(n+d)Z for H, B to F and Al to Cl, cc-pwCVnZ for the d block, and aug-cc-pwCVnZ less its highest diffuse shell for the heavier p block, with core potentials from Cu on. The d block's outer cores and the heavier p block's d shells are correlated, and other cores are frozen. On 14 small reactions of ours, the local approximation was 0.014 eV (0.6% of their mean size) from canonical CCSD(T) on average, and at most 0.04 eV (3%), and bound every complex a little too weakly.", "charges_and_bond_orders": "Charges, Wiberg's bond orders (both in intrinsic atomic orbitals) and frontier levels are ωB97M-V's in SMD. Atoms are numbered by their lines in that point's own structure, and angles are in degrees.", "free_energies": "A free energy adds to each method's energy the zero-point and thermal terms of a rigid rotor and harmonic oscillator, with Grimme's free-rotor entropy for soft modes, at 1 mol/L. Each state is the lowest arrangement that was found for it, with no symmetry number or entropy of conformers, so values are for one bond. Changes of conformer and of hydrogen bonds, the moves of protons away from an intermediate's centre or within the reactants' and products' complexes, and a metal's uptake of water are all taken to be fast.", "barriers_and_rates": "The barrier is the largest rise in free energy along the path, from the separate reactants, their complex, or any intermediate that is reached before that rise's top. B3LYP-D4, with estimated thermal terms, judges which minima off the path are so reached. But where such a minimum seemed deep enough to raise the barrier, and its way in lay within about 30 kJ/mol of that top, ωB97M-V at 25 °C settles it for all methods. Every method's barrier is along the path that is lowest by ωB97M-V, which needn't be its own lowest. Rates are Eyring's, with no tunnelling or recrossing. The continuum is that of pure water at 25 °C at every temperature, which is a rough stand-in for a hot or concentrated bath, and its own entropy is counted in the energy. Bringing molecules together costs a gas's entropy here, so a barrier from the separate reactants probably grows too fast with temperature, by roughly 15 kJ/mol in 100 K, and these rates give no reliable activation energy."}, "known_errors": "These calculations missed their check against measurements, in every method. On 31 measured rates of molecules in water, ωB97M-V's barriers are 13 kJ/mol (17%) off on average, which is over a hundredfold in rate. It orders 49 of 53 clearly different pairs of molecules' rates rightly, but its differences are about as far off as the measured ones are large. Against 19 etch rates of Si, Ge and their compounds, each taken as one site's barrier, it's 27 kJ/mol (30%) off, and orders only 16 of 21 clear pairs rightly, so it doesn't predict selectivities. Its 22 activation energies are 30 kJ/mol (51%) too low on average. No molecule tested an oxidation, fluoride's attack on Si, or any bond of Si or Ge but Si–O, and nothing tested HfO₂, ZrO₂, a low-k film or any III–V compound but AlN. For bonds of Ge, ωB97M-V rightly makes SiGe slower than Si in TMAH, but with a barrier 40 kJ/mol (46%) too high. That of Ge in H₂O₂ is 57 (83%) too high, which wrongly makes it slower than Si there, though it really etches far faster. In our oxidations by peroxides, ωB97M-V is on average 14 kJ/mol (about 12% of the barrier) above CCSD(T) at 100 highest saddles whose O–O is over 1.7 Å, by up to 49, but on average level with it at 292 shorter ones. So a barrier with a long O–O is probably too high, and its choice between two mechanisms with unlike O–O lengths is unreliable. The products' complex is the lowest oxidised form that was found, which may lie further steps beyond the last saddle. In our own tests, three new searches in place of the one, with an earlier and less thorough way of following them up, moved 102 barriers by 4 kJ/mol (6%) on average, 13 of them by over 10, and by at most 26. Converging and vibrating the structures again in a triple-zeta basis on every atom moved 21 smaller cases' barriers by 1.2 kJ/mol (1.4%) on average, and by at most 4. The forces leave out the grid's response. Adding it, on a finer grid, moved 34 structures' free energies by 0.3 kJ/mol on average (0.4% of a typical barrier), and by at most 3.", "separate_reactants": {"about": "The zero of every level is the cluster alone at 1 mol/L, and the etchant together with its waters at 1 mol/L, each in the continuum.", "cluster": {"centre": "Si2", "centre's_charge": 1.18, "centre's_neighbours": [{"atoms": "Si2–Ge5", "group": "GeH₃, which leaves", "length_ang": 2.391, "bond_order": 0.94, "charge": 0.19}, {"atoms": "Si2–O1", "group": "OH", "length_ang": 1.651, "bond_order": 0.79, "charge": -0.9, "hydrogen_bonds_accepted": 0, "angle_from_the_leaving_atom": 107}, {"atoms": "Si2–F3", "group": "F", "length_ang": 1.643, "bond_order": 0.59, "charge": -0.6, "hydrogen_bonds_accepted": 0, "angle_from_the_leaving_atom": 107}, {"atoms": "Si2–Ge4", "group": "GeH₃", "length_ang": 2.397, "bond_order": 0.93, "charge": 0.17, "angle_from_the_leaving_atom": 117}], "highest_filled_eV": -9.222, "lowest_empty_eV": 0.92}, "etchant_with_its_waters": {"molecules": "H₂O₂ + 3 H₂O", "highest_filled_eV": -10.452}}, "mechanism": "oxidation in several steps", "lowest_path_found": [{"point": "the reactants' complex", "molecules": "Ge₂SiH₇OF + H₂O₂ + 3 H₂O", "free_energy_at_25_C_kJ_per_mol": {"ωB97M-V": 23.0, "PBE0-D3(BJ)": 16.1, "r²SCAN-D4": 17.7, "LC-ωPBE-D3(BJ)": 22.0, "ωB97M-V in C-PCM": 32.5}, "energy_without_thermal_terms_by_ωB97M-V_kJ_per_mol": -35.2, "centre": "Si2", "centre's_charge": 1.17, "centre's_neighbours": [{"atoms": "Si2–Ge5", "group": "GeH₃, which leaves", "length_ang": 2.399, "bond_order": 0.92, "charge": 0.17}, {"atoms": "Si2–O1", "group": "OH", "length_ang": 1.645, "bond_order": 0.79, "charge": -0.89, "hydrogen_bonds_accepted": 1, "angle_from_the_leaving_atom": 111}, {"atoms": "Si2–F3", "group": "F", "length_ang": 1.643, "bond_order": 0.59, "charge": -0.59, "hydrogen_bonds_accepted": 0, "angle_from_the_leaving_atom": 105}, {"atoms": "Si2–Ge4", "group": "GeH₃", "length_ang": 2.395, "bond_order": 0.94, "charge": 0.2, "angle_from_the_leaving_atom": 118}]}, {"point": "saddle 1", "what": "Between the two ends of its descents, Si2–O7 forms and H19 moves from O7 to O8.", "unstable_mode_per_cm": "505i", "that_mode_mostly_changes": ["O8–H19", "O7–H19"], "free_energy_at_25_C_kJ_per_mol": {"ωB97M-V": 43.2, "PBE0-D3(BJ)": 41.6, "r²SCAN-D4": 30.9, "LC-ωPBE-D3(BJ)": 43.4, "ωB97M-V in C-PCM": 43.0}, "energy_without_thermal_terms_by_ωB97M-V_kJ_per_mol": -10.4, "note": "By ωB97M-V, with the thermal terms, it lies under a neighbouring minimum, and so is no barrier from that side.", "centre": "Si2", "centre's_charge": 1.17, "centre's_neighbours": [{"atoms": "Si2–Ge5", "group": "GeH₃, which leaves", "length_ang": 2.406, "bond_order": 0.9, "charge": 0.16}, {"atoms": "Si2–O1", "group": "OH", "length_ang": 1.699, "bond_order": 0.69, "charge": -0.86, "hydrogen_bonds_accepted": 1, "angle_from_the_leaving_atom": 119}, {"atoms": "Si2–F3", "group": "F", "length_ang": 1.717, "bond_order": 0.48, "charge": -0.65, "hydrogen_bonds_accepted": 0, "angle_from_the_leaving_atom": 94}, {"atoms": "Si2–Ge4", "group": "GeH₃", "length_ang": 2.398, "bond_order": 0.91, "charge": 0.16, "angle_from_the_leaving_atom": 122}, {"atoms": "Si2–O7", "group": "OH(O)", "length_ang": 1.993, "bond_order": 0.36, "charge": -0.44, "hydrogen_bonds_accepted": 0, "angle_from_the_leaving_atom": 86}], "other_changing_bonds": [{"atoms": "O7–H19", "length_ang": 1.194, "bond_order": 0.43}, {"atoms": "O8–H19", "length_ang": 1.225, "bond_order": 0.41}]}, {"point": "intermediate 1", "what": "an adduct", "molecules": "Ge₂SiH₈O₃F⁻ + H₃O⁺ + 2 H₂O", "free_energy_at_25_C_kJ_per_mol": {"ωB97M-V": 53.9, "PBE0-D3(BJ)": 51.9, "r²SCAN-D4": 37.7, "LC-ωPBE-D3(BJ)": 58.4, "ωB97M-V in C-PCM": 55.3}, "energy_without_thermal_terms_by_ωB97M-V_kJ_per_mol": -13.6, "centre": "Si2", "centre's_charge": 1.22, "centre's_neighbours": [{"atoms": "Si2–Ge5", "group": "GeH₃, which leaves", "length_ang": 2.414, "bond_order": 0.86, "charge": 0.13}, {"atoms": "Si2–O1", "group": "OH", "length_ang": 1.715, "bond_order": 0.65, "charge": -0.84, "hydrogen_bonds_accepted": 1, "angle_from_the_leaving_atom": 119}, {"atoms": "Si2–F3", "group": "F", "length_ang": 1.753, "bond_order": 0.44, "charge": -0.66, "hydrogen_bonds_accepted": 0, "angle_from_the_leaving_atom": 89}, {"atoms": "Si2–Ge4", "group": "GeH₃", "length_ang": 2.404, "bond_order": 0.89, "charge": 0.14, "angle_from_the_leaving_atom": 124}, {"atoms": "Si2–O7", "group": "O(O)", "length_ang": 1.819, "bond_order": 0.5, "charge": -0.54, "hydrogen_bonds_accepted": 1, "angle_from_the_leaving_atom": 86}]}, {"point": "saddle 2", "what": "Between the two ends of its descents, Ge5–O6 forms, Si2–Ge5 breaks, O6–O7 breaks and H24 moves from O10 to O7.", "unstable_mode_per_cm": "492i", "that_mode_mostly_changes": ["O6–O7", "Ge5–O6"], "free_energy_at_25_C_kJ_per_mol": {"ωB97M-V": 83.9, "PBE0-D3(BJ)": 68.1, "r²SCAN-D4": 31.4, "LC-ωPBE-D3(BJ)": 104.2, "ωB97M-V in C-PCM": 84.0}, "energy_without_thermal_terms_by_ωB97M-V_kJ_per_mol": 27.6, "centre": "Si2", "centre's_charge": 1.32, "centre's_neighbours": [{"atoms": "Si2–Ge5", "group": "GeH₃, which leaves", "length_ang": 2.503, "bond_order": 0.66, "charge": 0.19}, {"atoms": "Si2–O1", "group": "OH", "length_ang": 1.694, "bond_order": 0.68, "charge": -0.87, "hydrogen_bonds_accepted": 1, "angle_from_the_leaving_atom": 123}, {"atoms": "Si2–F3", "group": "F", "length_ang": 1.722, "bond_order": 0.47, "charge": -0.64, "hydrogen_bonds_accepted": 0, "angle_from_the_leaving_atom": 86}, {"atoms": "Si2–Ge4", "group": "GeH₃", "length_ang": 2.396, "bond_order": 0.88, "charge": 0.12, "angle_from_the_leaving_atom": 122}, {"atoms": "Si2–O6", "group": "O(O)", "length_ang": 1.724, "bond_order": 0.61, "charge": -0.58, "hydrogen_bonds_accepted": 0, "angle_from_the_leaving_atom": 72}], "other_changing_bonds": [{"atoms": "Ge5–O6", "length_ang": 2.552, "bond_order": 0.18}, {"atoms": "O6–O7", "length_ang": 1.662, "bond_order": 0.75}, {"atoms": "O7–H24", "length_ang": 1.479, "bond_order": 0.21}, {"atoms": "O10–H24", "length_ang": 1.045, "bond_order": 0.62}]}, {"point": "the products' complex", "molecules": "Ge₂SiH₇O₂F + 4 H₂O", "free_energy_at_25_C_kJ_per_mol": {"ωB97M-V": -455.6, "PBE0-D3(BJ)": -439.7, "r²SCAN-D4": -451.7, "LC-ωPBE-D3(BJ)": -448.5, "ωB97M-V in C-PCM": -447.3}, "energy_without_thermal_terms_by_ωB97M-V_kJ_per_mol": -519.5, "centre": "Si2", "centre's_charge": 1.6, "centre's_neighbours": [{"atoms": "Si2–Ge5", "group": "GeH₃(O), which leaves", "length_ang": 3.205, "bond_order": 0, "charge": 0.81}, {"atoms": "Si2–O1", "group": "OH", "length_ang": 1.625, "bond_order": 0.8, "charge": -0.94, "hydrogen_bonds_accepted": 0}, {"atoms": "Si2–F3", "group": "F", "length_ang": 1.629, "bond_order": 0.6, "charge": -0.59, "hydrogen_bonds_accepted": 0}, {"atoms": "Si2–Ge4", "group": "GeH₃", "length_ang": 2.38, "bond_order": 0.9, "charge": 0.15}, {"atoms": "Si2–O7", "group": "O(Ge)", "length_ang": 1.63, "bond_order": 0.78, "charge": -0.97, "hydrogen_bonds_accepted": 1}]}], "barrier": {"at_25_C_kJ_per_mol": {"ωB97M-V": 83.9, "PBE0-D3(BJ)": 68.1, "r²SCAN-D4": 37.7, "LC-ωPBE-D3(BJ)": 104.2, "ωB97M-V in C-PCM": 84.0}, "range_over_the_methods_kJ_per_mol": 66.5, "that_range_as_percent_of_ωB97M-V's_barrier": 79, "by_ωB97M-V_it_runs": "from the separate reactants to saddle 2", "its_parts_by_ωB97M-V_kJ_per_mol": {"energy_in_a_vacuum": -12.5, "the_continuum": 40.1, "zero_point_energy": 0.5, "thermal_enthalpy": -2.2, "minus_T_times_entropy": 58.0}, "the_same_rise_by_the_structures'_B3LYP-D4_kJ_per_mol": 67.7}, "rates": [{"celsius": 25, "barrier_by_ωB97M-V_kJ_per_mol": 83.9, "log10_of_the_rate_per_second_with_1_mol_per_L_of_etchant": {"ωB97M-V": -1.9, "PBE0-D3(BJ)": 0.9, "r²SCAN-D4": 6.2, "LC-ωPBE-D3(BJ)": -5.5, "ωB97M-V in C-PCM": -1.9}, "log10_of_the_dilute_rate_constant_from_the_separate_reactants_by_ωB97M-V_L_per_mol_s": -1.9}, {"celsius": 80, "barrier_by_ωB97M-V_kJ_per_mol": 95.2, "log10_of_the_rate_per_second_with_1_mol_per_L_of_etchant": {"ωB97M-V": -1.2, "PBE0-D3(BJ)": 1.1, "r²SCAN-D4": 5.6, "LC-ωPBE-D3(BJ)": -4.2, "ωB97M-V in C-PCM": -1.2}}], "net_reaction": {"about": "That bond's reaction with the neutral reagent, between separate molecules in the continuum with no explicit water, each at 1 mol/L but for water, which is pure. The path's own products may differ from these, as by taking up water. Against eight measured equilibria, ωB97M-V's net reactions are 28 kJ/mol (109%) too favourable for the four in which HF replaces a borate's OH, and 6 (47%) off on average for the rest.", "smiles": "OO + O[Si](F)([GeH3])[GeH3] >> O + O[Si](F)([GeH3])[O][GeH3]", "free_energy_at_25_C_kJ_per_mol": {"ωB97M-V": -474.9, "PBE0-D3(BJ)": -453.7, "r²SCAN-D4": -465.8, "LC-ωPBE-D3(BJ)": -468.8, "CCSD(T)": -482.1, "ωB97M-V in C-PCM": -471.9}, "energy_without_thermal_terms_by_ωB97M-V_kJ_per_mol": -488.5}, "other_saddles_or_held_points": {"about": "These are the structures' own B3LYP-D4 energies, with no thermal terms, above the reactants' complex. None is on the paths above.", "list": [{"between": ["intermediate 1", "an adduct"], "is_a_saddle": true, "energy_kJ_per_mol": 41.6, "changing_bonds_ang": ["O–H 1.29", "O–H 1.14"]}, {"between": ["the products' complex", "an adduct"], "is_a_saddle": true, "energy_kJ_per_mol": 60.8, "changing_bonds_ang": ["Si–Ge 2.54", "Ge–O 2.57", "O–O 1.66"]}]}, "starts_in_the_search": 8585, "series": ["Si(GeH₃)–GeH₃, with OH or F on the centre, in which what changes is the number of F groups on the centre", "Si(GeH₃)(OH)F–GeH₃ with each etchant"], "structures_ang": {"the separate cluster": ["O -0.733 1.894 -0.470", "Si 0.083 0.459 -0.514", "F 0.905 0.418 -1.935", "Ge -1.405 -1.421 -0.550", "Ge 1.706 0.531 1.242", "H -1.538 2.001 -1.001", "H -0.617 -2.720 -0.807", "H -2.462 -1.249 -1.660", "H -2.124 -1.539 0.808", "H 0.994 0.594 2.606", "H 2.611 1.770 1.087", "H 2.579 -0.737 1.195"], "the reactants' complex": ["O 0.930 1.095 0.195", "Si -0.044 1.529 -1.057", "F 0.703 2.764 -1.844", "Ge -2.068 2.444 -0.162", "Ge -0.205 -0.245 -2.664", "O -0.111 0.365 2.592", "O -0.167 -1.069 2.476", "O 2.144 -2.286 1.591", "O -2.135 -1.438 0.700", "O 2.910 -0.528 -0.308", "H 1.721 0.494 -0.006", "H -2.747 3.335 -1.221", "H -3.056 1.327 0.226", "H -1.765 3.290 1.090", "H -1.077 0.174 -3.864", "H 1.202 -0.618 -3.176", "H -0.831 -1.502 -2.025", "H 0.315 0.645 1.739", "H -0.918 -1.220 1.831", "H 1.339 -1.835 1.943", "H 2.750 -2.351 2.345", "H -1.731 -1.593 -0.170", "H -2.622 -0.604 0.591", "H 2.700 -1.239 0.355", "H 2.762 -0.932 -1.177"], "saddle 1": ["O 2.023 -0.358 0.094", "Si 0.685 -1.257 0.629", "F 1.389 -2.756 0.176", "Ge 0.584 -1.822 2.958", "Ge -1.209 -1.529 -0.829", "O 0.810 1.314 1.888", "O -0.076 0.536 1.051", "O -0.500 2.120 -0.723", "O -2.790 1.722 -2.049", "O 1.641 1.331 -2.078", "H 2.813 -0.893 -0.078", "H 0.153 -3.298 3.130", "H -0.402 -0.960 3.775", "H 1.973 -1.692 3.626", "H -2.474 -0.773 -0.364", "H -0.883 -1.036 -2.258", "H -1.582 -3.025 -0.933", "H 1.668 1.200 1.427", "H -0.338 1.295 0.169", "H -1.354 1.960 -1.216", "H 0.255 1.934 -1.352", "H -3.461 2.394 -1.846", "H -3.172 0.887 -1.734", "H 1.885 0.727 -1.337", "H 2.360 1.979 -2.127"], "intermediate 1": ["O 1.456 -0.611 -0.445", "Si 0.065 -1.395 0.182", "F 0.746 -2.947 -0.269", "Ge 0.117 -2.011 2.506", "Ge -1.805 -1.840 -1.279", "O -0.015 1.018 1.482", "O -0.725 0.215 0.486", "O 1.649 3.010 0.523", "O -1.112 1.847 -1.650", "O 1.438 1.641 -1.637", "H 2.142 -1.226 -0.749", "H -0.226 -3.510 2.700", "H -0.872 -1.222 3.400", "H 1.520 -1.820 3.137", "H -2.485 -3.173 -0.878", "H -2.926 -0.776 -1.334", "H -1.309 -2.036 -2.734", "H -0.701 1.152 2.160", "H 1.618 2.279 -0.855", "H 0.989 2.427 0.967", "H 1.237 3.887 0.482", "H -1.123 1.260 -0.849", "H -1.604 1.361 -2.329", "H 1.491 0.706 -1.202", "H 0.435 1.764 -1.816"], "saddle 2": ["O -0.326 -0.965 -1.799", "Si -1.402 -0.247 -0.704", "F -2.435 0.332 -1.954", "Ge -3.050 -1.738 0.191", "Ge -1.214 2.141 0.023", "O -0.281 -0.162 0.604", "O 0.406 -1.609 1.050", "O 2.316 -0.412 -1.900", "O 2.592 1.741 1.597", "O 2.699 -0.667 0.613", "H -0.682 -1.076 -2.693", "H -2.596 -2.510 1.451", "H -4.330 -0.965 0.593", "H -3.502 -2.798 -0.845", "H -0.332 2.582 1.214", "H -2.651 2.633 0.337", "H -0.720 2.938 -1.212", "H 1.336 -0.576 -1.913", "H 0.153 -1.600 1.989", "H 2.431 0.501 -2.207", "H 2.689 0.261 1.025", "H 1.668 2.041 1.536", "H 2.813 1.796 2.541", "H 1.787 -1.108 0.871", "H 2.630 -0.533 -0.407"], "the products' complex": ["O 2.286 0.030 0.023", "Si 1.364 -0.238 -1.288", "F 2.321 0.236 -2.519", "Ge 0.785 -2.515 -1.671", "Ge -0.310 2.474 -1.628", "O 1.159 0.057 2.398", "O 0.020 0.683 -1.330", "O -1.940 -0.085 0.494", "O -0.908 1.915 2.143", "O -0.705 -1.979 2.085", "H 1.865 0.041 0.940", "H 2.032 -3.411 -1.547", "H -0.267 -2.999 -0.657", "H 0.200 -2.680 -3.088", "H 0.376 3.233 -0.485", "H 0.285 2.788 -3.005", "H -1.837 2.559 -1.583", "H 0.513 0.802 2.370", "H -1.340 0.106 -0.262", "H -2.831 -0.145 0.121", "H -1.399 1.291 1.561", "H -1.226 -1.394 1.487", "H -0.659 2.650 1.562", "H -0.364 -2.677 1.505", "H 0.580 -0.742 2.373"]}, "run_times": ["search by a learned potential (OrbMol-v2) plus a model of solvation (25 atoms): 607 s on 32 vCPUs (AMD EPYC).", "convergence of saddles, with the descents to their ends, by B3LYP-D4 in C-PCM water, in PySCF, 7 runs (25 atoms): 519 to 1,013 s each on 8 vCPUs (AMD EPYC).", "relaxation of the lowest candidates by B3LYP-D4 in C-PCM water, in PySCF, 3 runs (25 atoms): 435 to 470 s each on 8 vCPUs (AMD EPYC, Intel Xeon).", "vibrations by B3LYP-D4 in C-PCM water, in PySCF, 7 runs (12 to 25 atoms): 107 to 1,143 s each on 16 vCPUs (AMD EPYC, Intel Xeon).", "def2-TZVPD single points in PySCF, in four functionals in SMD water, and in ωB97M-V also in C-PCM and a vacuum, 13 runs (3 to 25 atoms): 18 to 1,381 s each on 4 vCPUs (AMD EPYC, Intel Xeon).", "search by a learned potential (OrbMol-v2) plus a model of solvation, 3 runs (12 to 13 atoms): 94 to 122 s each on 16 vCPUs (AMD EPYC).", "relaxation of the lowest candidates by B3LYP-D4 in C-PCM water, in PySCF, 5 runs (3 to 13 atoms): 17 to 211 s each on 4 vCPUs (AMD EPYC, Intel Xeon).", "vibrations by B3LYP-D4 in C-PCM water, in PySCF, 3 runs (3 to 13 atoms): 7 to 184 s each on 4 vCPUs (AMD EPYC, Intel Xeon).", "search by a learned potential (OrbMol-v2) plus a model of solvation, 2 runs (3 to 4 atoms): 10 to 60 s each on 4 vCPUs (AMD EPYC)."]}